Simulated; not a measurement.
{"formula": "Sr2MgGe2O7", "space_group": "P-42_1m", "property": "relaxed structure and formation energy", "method": {"name": "r²SCAN", "program": "dft", "known_error": "On oxides and halides in our tests, it missed measured formation enthalpies by 0.07 eV per atom and volumes by 1% on average. Its competing phases and elements may have used one too. Put on one zero, their energies agreed within 0.13 meV per atom in nine of ten, but about one magnetic run in fifty ended in another state."}, "notes": ["A learned potential took the relaxation's first steps, and DFT finished it. No distortion of lower symmetry was looked for, except any that an order of spins or orbitals brings, so the crystal may be unstable against one.", "The hull is built from a list of measured and predicted phases of these elements, in the same method. Most of those were relaxed by a learned potential and then loosely by DFT, which in a few left the potential's cell as it was.", "A label such as O1 counts that element's sites, in the structure's order.", "The formation energy is relative to fcc Sr (ferromagnetic in r²SCAN, unlike the real metal; the moments lower that metal by about 8 meV per Sr atom), hcp Mg, diamond Ge and O₂ molecules.", "Our list of phases has no other structure of this formula, so none was compared.", "The gap in r²SCAN is typically 20 to 30% too narrow, by our tests."], "structure": {"cell": {"a": 8.175, "c": 5.318}, "sites": [["Sr", "4e", 0.1652, 0.6652, 0.4917], ["Mg", "2a", 0, 0, 0], ["Ge", "4e", 0.3572, 0.8572, 0.0505], ["O", "2c", 0, 0.5, 0.817], ["O", "4e", 0.3615, 0.8615, 0.7261], ["O", "8f", 0.0816, 0.1783, 0.7949]], "relaxed_in": "r²SCAN", "before_relaxation": {"source": "a calculated one from the Materials Project", "space_group": "P-42_1m", "cell": {"a": 8.264, "c": 5.373}, "sites": [["Sr", "4e", 0.1651, 0.6651, 0.4919], ["Mg", "2a", 0, 0, 0], ["Ge", "4e", 0.3567, 0.8567, 0.0505], ["O", "2c", 0, 0.5, 0.8157], ["O", "4e", 0.3611, 0.8611, 0.7262], ["O", "8f", 0.0824, 0.178, 0.7933]]}}, "values": {"formation_energy_eV_per_atom": -2.612, "energy_above_hull_meV_per_atom": 0, "cohesive_energy_eV_per_atom": 5.36, "band_gap_eV": 4.38, "gap_is_direct": false, "least_direct_gap_eV": 4.49, "density_g_per_cm3": 4.27, "volume_Å3_per_atom": 14.81, "magnetic_order": "none", "dimensions_of_bonding": 3, "is_polar": false, "nearest_neighbours_Å": {"Ge–O": 1.73, "Mg–O": 1.94, "Sr–O": 2.57}, "neighbours": {"Sr": "8 O at 2.57 to 2.88 Å", "Mg": "4 O at 1.94 Å [MgO₄ tetrahedron]", "Ge": "4 O (1 at 1.73, 2 at 1.75 and 1 at 1.79 Å) [GeO₄ tetrahedron, angles 100 to 119°]", "O1": "2 Ge at 1.79 Å (134° apart) and 2 Sr at 2.58 Å", "O2": "1 Ge at 1.73 Å and 3 Sr (1 at 2.59 and 2 at 2.75 Å)", "O3": "1 Ge at 1.75 Å, 1 Mg at 1.94 Å and 2 Sr at 2.57 and 2.88 Å"}, "shortest_distances_of_other_pairs_Å": {"Mg–Ge": 3.16, "Sr–Ge": 3.23, "Ge–Ge": 3.3, "Sr–Sr": 3.82}, "lowest_mixture_of_other_formulas": [{"formula": "SrGeO3", "space_group": "P-1", "share_of_atoms": 0.417, "formation_energy_eV_per_atom": -2.521, "structure_is_from": "the Materials Project"}, {"formula": "Sr3MgGe2O8", "space_group": "C2/c", "share_of_atoms": 0.389, "formation_energy_eV_per_atom": -2.704, "structure_is_by_analogy": true}, {"formula": "Mg2GeO4", "space_group": "Fd-3m", "share_of_atoms": 0.194, "formation_energy_eV_per_atom": -2.568, "structure_is_from": "the Materials Project"}], "energy_above_that_mixture_meV_per_atom": -10}, "notes_on_the_results": {"notes": ["Through its 8 O, Sr shares a face with 1 Sr, edges with 4 Sr and 3 Ge, and corners with 4 Mg and 3 Ge. Through its 4 O, Mg shares corners with 8 Sr and 4 Ge. Through its 4 O, Ge shares edges with 3 Sr, and corners with 3 Sr, 2 Mg and 1 Ge (Ge–O–Ge 134°).", "The relaxed crystal is itself among the listed phases, one from the Materials Project, and the Materials Project or the COD lists a sample in its space group.", "No moments survive from a start with parallel spins.", "The band gap is indirect, from a point near k = (0.22, 0.22, 0.5) to Γ. The least direct gap lies at Γ. Here k is in the reciprocal axes of the conventional cell."]}, "run_times": {"relaxation_and_ground_state": ["The learned potential PET-MAD, first guess at the structure, which DFT may not use (24 atoms): 14 s on 4 vCPUs (Intel Xeon).", "r²SCAN single point, 2 runs (24 atoms): 15 s (24 k-points, spin-polarised) and 46 s (175 k-points) on 4 vCPUs.", "r²SCAN relaxation (24 atoms, 24 k-points, 4 steps): 40 s on 4 vCPUs (Intel Xeon Platinum 8259CL).", "r²SCAN single point with band energies (24 atoms, 24 k-points, bands at 39 k-points): 16 s on 16 vCPUs (AMD EPYC).", "r²SCAN single point with band energies (24 atoms, 24 k-points, bands at 19 k-points): 27 s on 4 vCPUs (AMD EPYC).", "Together these used 14 vCPU-minutes."]}}